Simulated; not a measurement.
{"formula": "FeRh6Ir5", "space_group": "Immm", "property": "relaxed structure and formation energy", "method": {"name": "r²SCAN", "program": "our DFT code", "known_error": "On magnetic metals in our tests, it missed measured formation enthalpies by 0.08 eV per atom and volumes by 2% on average. Its competing phases and elements may have used any of our builds. Put on one zero, their energies agreed within 0.13 meV per atom in nine of ten, but about one magnetic run in fifty ended in another state."}, "notes": ["A learned potential took the relaxation's first steps, and DFT finished it. No distortion of lower symmetry was looked for, except any that an order of spins or orbitals brings, so the crystal may be unstable against one.", "The values with spin–orbit coupling rest on a further run, with no atom moved and the spins started along c. All the others leave it out. In our tests on six compounds, our DFT code and VASP differed by 0.01 eV per atom on average in the coupling's effect on the formation energy.", "The hull is built from a list of measured and predicted phases of these elements, in the same method. Most of those were relaxed by a learned potential and then loosely by DFT, which in a few left the potential's cell as it was.", "In our tests the cohesive energies of 22 transition metals missed by 0.4 eV per atom on average, and a compound carries its elements' errors in proportion.", "The states at the Fermi level are averaged over about 0.1 eV.", "A label such as Rh1 counts that element's sites, in the structure's order.", "The formation energy is relative to ferromagnetic bcc Fe, fcc Rh and fcc Ir.", "Our list of phases has no other structure of this formula, so none was compared.", "r²SCAN puts the magnetic metals Cr, Fe and Co too low in energy beside many of their compounds, so one that has been made can seem unstable, most of all where that element is among its competing phases. In our tests, the formation energies of CoSb, Co₂P, Zr₂Co, HfCo₂, FeGe, FeSi and Cr₃Si lay about 0.1 to 0.2 eV per atom above measured ones, but those of Pt's alloys with Cr or Fe (CrPt₃, FePt, FePt₃ and Fe₃Pt) lay about as far below.", "r²SCAN can give a metal moments that are too large, or that the real one lacks, and can choose the wrong order."], "values": {"formation_energy_eV_per_atom": -0.043, "energy_above_hull_meV_per_atom": 20, "cohesive_energy_eV_per_atom": 6.12, "band_gap_eV": 0.0, "states_at_fermi_level_per_eV_per_atom": 0.99, "unenhanced_sommerfeld_coefficient_mJ_per_K2_per_mol_of_atoms": 2.34, "density_g_per_cm3": 16.37, "volume_Å3_per_atom": 13.82, "magnetic_order": "antiferromagnetic", "kind_of_order_is_decided_in_this_method": true, "net_moment_μB_per_formula_unit": 0.0, "formation_energy_with_spin_orbit_eV_per_atom": -0.054, "band_gap_with_spin_orbit_eV": 0.0, "states_at_fermi_level_with_spin_orbit_per_eV_per_atom": 1.01, "dimensions_of_bonding": 3, "is_polar": false, "nearest_neighbours_Å": {"Fe–Ir": 2.67, "Fe–Rh": 2.68, "Rh–Ir": 2.68, "Rh–Rh": 2.68}, "neighbours": {"Fe": "4 Ir at 2.67 Å and 8 Rh (4 at 2.68 and 4 at 2.69 Å) [cuboctahedron]", "Rh1": "4 Rh at 2.68 Å, 6 Ir (2 at 2.68, 2 at 2.70 and 2 at 2.71 Å) and 2 Fe at 2.69 Å [cuboctahedron]", "Rh2": "1 Fe at 2.68 Å, 4 Rh (2 at 2.68 and 2 at 2.71 Å) and 7 Ir (3 at 2.69, 3 at 2.70 and 1 at 2.73 Å) [cuboctahedron]", "Ir1": "8 Rh at 2.70 Å and 4 Ir at 2.70 Å [cuboctahedron]", "Ir2": "8 Rh (2 at 2.69, 4 at 2.70 and 2 at 2.71 Å) and 4 Ir (2 at 2.69 and 2 at 2.70 Å) [cuboctahedron]", "Ir3": "2 Fe at 2.67 Å, 8 Rh (2 at 2.68, 4 at 2.69 and 2 at 2.73 Å) and 2 Ir at 2.69 Å [cuboctahedron]"}, "shortest_distances_of_other_pairs_Å": {"Fe–Fe": 3.8}, "lowest_mixture_of_other_formulas": [{"formula": "RhIr2", "space_group": "Immm", "share_of_atoms": 0.556, "formation_energy_eV_per_atom": -0.027, "structure_is_from": "Alexandria"}, {"formula": "FeRh6Ir", "space_group": "Fm-3m", "share_of_atoms": 0.37, "formation_energy_eV_per_atom": -0.083, "structure_is_by_analogy": true}, {"formula": "FeRh", "space_group": "Pm-3m", "share_of_atoms": 0.074, "formation_energy_eV_per_atom": -0.235, "structure_is_from": "the Materials Project"}], "energy_above_that_mixture_meV_per_atom": 20}, "structure": {"cell": {"a": 3.802, "b": 7.649, "c": 11.403}, "sites": [["Fe", "2a", 0, 0, 0], ["Rh", "4h", 0, 0.2504, 0.5], ["Rh", "8l", 0, 0.2485, 0.1655], ["Ir", "2d", 0.5, 0, 0.5], ["Ir", "4i", 0, 0, 0.3322], ["Ir", "4j", 0.5, 0, 0.1648]], "relaxed_in": "r²SCAN", "before_relaxation": {"source": "a calculated one from the Alexandria database", "space_group": "Immm", "cell": {"a": 3.835, "b": 7.71, "c": 11.499}, "sites": [["Fe", "2a", 0, 0, 0], ["Rh", "4h", 0, 0.2514, 0.5], ["Rh", "8l", 0, 0.2485, 0.1656], ["Ir", "2d", 0.5, 0, 0.5], ["Ir", "4i", 0, 0, 0.3324], ["Ir", "4j", 0.5, 0, 0.1644]]}}, "run_times": {"relaxation_and_ground_state": ["The learned potential PET-OMat, first guess at the structure, which DFT may not use (12 atoms): 10 s on 4 vCPUs (AMD EPYC).", "Our DFT code, r²SCAN single point, 3 runs (12 atoms): from 8 s (48 k-points, spin-polarised) to 20 s (189 k-points, spin-polarised, light settings) on 4 vCPUs (AMD EPYC), summing to 40 s.", "Our DFT code, r²SCAN single point, 7 runs (spin-polarised): from 9 s (12 atoms, 288 k-points, light settings) to 45 s (24 atoms, 270 k-points) on 16 vCPUs (Intel Xeon), summing to 3.3 min.", "Our DFT code, r²SCAN relaxation, 2 runs (spin-polarised): 25 s (24 atoms, 120 k-points, 4 steps) and 26 s (12 atoms, 288 k-points, 6 steps) on 16 vCPUs (Intel Xeon).", "Our DFT code, r²SCAN single point with band energies (24 atoms, 270 k-points, bands at 120 k-points, spin-polarised): 85 s on 16 vCPUs (Intel Xeon).", "Our DFT code, r²SCAN single point with density of states (24 atoms, 72 k-points, 576-point k-mesh for the density of states, spin-polarised): 75 s on 16 vCPUs (Intel Xeon).", "Our DFT code, r²SCAN+SOC single point with density of states (24 atoms, 72 k-points, 576-point k-mesh for the density of states): 5.3 min on 16 vCPUs (Intel Xeon).", "Together these used 3.3 vCPU-hours."]}}